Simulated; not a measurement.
{"formula": "MgZr3N", "space_group": "Pmmm", "property": "orbital make-up of the electronic states", "method": {"name": "r²SCAN, with Löwdin's projections of the states", "program": "our DFT code", "known_error": "In our tests on 61 crystals, our DFT code and VASP agreed within 0.05 eV on a centre and 1 point on a share nine times in ten, but another choice of orbitals often changes a share by 10 to 60% of itself, and typically moves a centre by 0.1 eV, or by 0.3 for an early metal's d and 0.7 for a metal's p."}, "notes": ["Our DFT code projects the states on free atoms' orbitals, made orthogonal by Löwdin's method, and our own script averages over energy, so counts and shares are approximate.", "A shell's centre is the mean energy of the middle 80% of its filled states, over all its element's atoms, and its marks are the means around their 10% and 90% points. Its count includes its share of the bonds, so a formally empty shell has one too.", "What a shell has below the lowest energy that is counted, as in the 2s bands of N, O and F, is left out, so its count can be short.", "Energies are from the Fermi level, and states are counted down to −12 eV. A shell may have gaps between its marks, so its centre is a mean and needn't be a level. Weight in a distant band can pull a mark far out, and the centre too.", "Densities of states are of both spins, and are converged to about 5%, except beside narrow peaks and in dips. Those at the Fermi level are averaged over about 0.1 eV, so beside a steep edge they take in its tail.", "The rest of the states lies in shells that aren't named, such as most elements' outer s, or in no orbital, as between the atoms. Most metals' empty p shells aren't projected on, so their neighbours' counts and shares take in part of that weight."], "caution": "The crystal's structure or ground state is in some doubt; see the notes after the results.", "values": {"filled_shells": {"Zr 4d": {"electrons_per_atom": 3.0, "centre_eV": -1.81, "lower_mark_eV": -5.2, "upper_mark_eV": -0.4}, "N 2p": {"electrons_per_atom": 4.0, "centre_eV": -5.15, "lower_mark_eV": -6.0, "upper_mark_eV": -3.5}}, "states_at_the_fermi_level_per_eV_per_atom": 0.48, "mean_states_per_eV_per_atom_in_ranges_from_the_fermi_level": {"−1.5 to 0 eV": 0.8, "−0.3 to 0 eV": 0.62, "0 to 0.3 eV": 0.44, "0 to 1.5 eV": 0.73}, "shares_at_the_fermi_level_percent": {"Zr 4d": 81, "N 2p": 3, "the rest": 16}, "states_at_the_fermi_level_per_eV_per_atom_of_its_element": {"Zr 4d": 0.65, "N 2p": 0.074}}, "structure": {"cell": {"a": 3.329, "b": 4.424, "c": 6.493}, "sites": [["Mg", "1a", 0, 0, 0], ["Zr", "1c", 0, 0, 0.5], ["Zr", "2t", 0.5, 0.5, 0.2665], ["N", "1g", 0, 0.5, 0.5]], "relaxed_in": "r²SCAN", "starting_structure": "a calculated one from the Alexandria database"}, "ground_state": {"method": "r²SCAN", "program": "our DFT code", "energy_above_hull_meV_per_atom": 50, "magnetic_order": "none"}, "notes_on_the_results": {"notes": ["Within 1.5 eV of the Fermi level the density of states, per eV and atom and averaged over about 0.1 eV, is highest (1.16) at −1.30 eV. It stays above half of that from −1.93 to −0.12 eV, which reaches beyond those 1.5 eV. Within 1.5 eV of the Fermi level it is lowest (0.43) at +0.15 eV.", "The remaining notes are on the crystal's structure and ground state.", "Another structure of this formula, one built by analogy with a form of Zr₃ZnN, in space group Cmcm, lies 16 meV per atom below the crystal."]}, "run_times": {"this_property": ["Our DFT code, r²SCAN single point with density of states (5 atoms, 528 k-points, 3,000-point k-mesh for the density of states): 13 s on 16 vCPUs (AMD EPYC)."]}}